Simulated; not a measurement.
{"step": "Sc(Me-amd)3* → Sc(Me-amd)2* + Me-amd*", "covered_by": "Me-amd*, 4 in the cell, or 2.0 a nm²", "abbreviations": {"Me-amd": "N,N'-dimethylacetamidinate, C4H9N2"}, "face": "Al₃Sc(111)", "about": "Part of a network of reactions for the thermal atomic layer deposition of Al3Sc on itself. The slab was cut from the crystal at rev-vdW-DF2's lattice (a = 4.094 Å), and is 7.3 Å thick, with its lowest 50% of atoms held and Al and Sc outermost. In rev-vdW-DF2 it had the lowest surface energy of 9 endings of 5 low-index faces that aren't polar, each in its smallest cell, at chemical potentials midway between those of the film's equilibria with its two neighbouring solids. In rev-vdW-DF2's tests of this slab with Cl, CO and an adatom, a finer k-mesh than the energies' moved an energy of adsorption by up to 0.03 eV (2.3%), a wider cell (where the site was the same) by 0.04 eV (2.8%), and more held layers by 0.11 eV (7.6%), where the percentages are of those energies' mean size.", "method": "Plane-wave PAW DFT in our DFT code. rev-vdW-DF2 made the structures and vibrations, from starts that learned potentials proposed, and r²SCAN+rVV10, optB88-vdW and RPBE are single points on those structures. optB88-vdW is close kin to rev-vdW-DF2, so their agreement shows little. RPBE has no dispersion, so it binds large fragments too weakly, to the slab and to each other. A star marks what is adsorbed. Energies are electronic, with no zero-point energy unless they say so. PET-MAD ran with D3 dispersion. The slab is Al84Sc28, with its lowest 56 atoms held, in a cell of 2.03 nm² by 27.5 Å, with a dipole correction. Its k-mesh is 2×2 shifted for structures and 2×2 shifted for energies, which are extrapolated from a Gaussian smearing of 0.2 eV. Each energy had a search for lower electronic states. rev-vdW-DF2's also tested for a magnet, and the other methods have spin only where it found one. In a bond or a structure the slab's atoms are marked (s) and the layer's (l), and z is from the slab's highest atom under the layer alone. Atoms count as bonded within 1.22 times the sum of their covalent radii plus 0.1 Å, and hollows of different stacking aren't told apart. Wavenumbers are with the slab held still, so by the reduced mass the stretch of a bond to one of its atoms is too low, by up to about half where that atom is much the lighter. The layer is held still too, so the stretch of a heavy atom's bond to one of its light atoms can be several times too low. The layer's copies are spectators, and whatever the equation names is added to them. Every structure has that same count, which stay whole on the slab but are arranged anew, and its energy is taken against the layer alone, as its own search arranged it, which needn't be the lowest way. What is added can squeeze the spectators into the rest of a small cell, which can cost more than on a wide face at this coverage. Only a metal atom that is added, bare or in a complex, may bond to spectators, and not if one of its ligands is their like. Any other bond to one counts as another species, and so as another step. Whether such a layer would form, or last at a process's temperature, isn't tested here. Each reactant and product is at its lowest found, in a cell of its own with the whole layer. But Sc(Me-amd)3* was sought by landing the free molecule, so a lower form may lie behind a barrier. A path may pass through such a form, and the values still count from the given one.", "the_layer_alone_in_rev-vdW-DF2": {"copies_by_their_bonds": {"C to 1 Al and 1 Sc; N to 1 Al and 1 Sc (×2)": 3, "N to 1 Al; N to 1 Sc": 1}}, "search": "The learned potential PET-MAD began 32 scans, tried tops in 64 further arrangements of the spectators, and refined the lowest. DFT tried 2 of its lowest paths, and a lower one may exist. Moves between sites, of the spectators too, are taken to be faster than the step.", "known_errors": ["Against 15 barriers of small molecules on Ru, Rh, Ir and NiAl, derived from measurements (three are those of functionals that match molecular beams, one of them RPBE), the mean absolute error was 0.41 eV (46% of the mean size) in rev-vdW-DF2, 0.50 (55%) in r²SCAN+rVV10, 0.35 (39%) in optB88-vdW and 0.16 (18%) in RPBE. On average rev-vdW-DF2 put the 7 from the gas 0.56 eV (77%) too low, the 5 splittings on the surface 0.29 eV (31%) too low and the 3 recombinations 0.28 eV (22%) too high. In rev-vdW-DF2, 29 differences between them of over 0.2 eV (0.87 on average) were 58% off, and 86% had the right sign. So rev-vdW-DF2 missed our pass mark (0.2 eV and 25%, with differences under 50% off and 85% right in sign). RPBE met it. Trends between faces are barely tested. No measured case had a halogen, a precursor or a large ligand, or was on Mo or a silicide.", "In all 26 whole reactions that were checked against tabulated enthalpies (of metal halides, carbonyls and RuO₄), all four methods put the way from the gaseous precursor to the film too far uphill, by a mean 1.6 to 1.9 eV a molecule (47% to 57% of the mean size). Their spread doesn't show this error, and how it's shared among the steps is unknown.", "That check is of clean faces. Among spectators only two values were checked, water's binding among O on Ru and CO's barrier to burning among O on Rh (with 0.44 of a layer, against the measured 0.5), and the mean absolute error was 0.18 eV (20% of the mean size) in rev-vdW-DF2, 0.33 (37%) in r²SCAN+rVV10, 0.18 (21%) in optB88-vdW and 0.27 (30%) in RPBE. These are too few for a pass.", "A lower arrangement may exist. A fragment that is no step's reactant has seldom had such a start.", "Of 161 random states and tops on covered faces, a search twice as long from another seed found one lower by over 0.1 eV for 29 (18%), by 1.12 eV at most, and only a higher one for 25. It found one for 1 of the 2 that had none.", "In 14 random cases with no spin in the narrower cells, VASP's r²SCAN+rVV10 gave the saddles' heights over their two ends within 0.008 eV of this program's on average (1.0% of their mean size), and 0.04 eV at worst."], "outcome": "The top is a saddle that was converged on DFT's forces, with a negative curvature along its mode. DFT relaxations from its two sides gave the structures before and after it. Those could stop at 0.05 eV/Å, so either may be a shelf and no true minimum.", "top_above_the_reactants_eV": {"covered": {"r²SCAN+rVV10": 1.16, "optB88-vdW": 0.93, "RPBE": 3.11}, "clean": {"rev-vdW-DF2": 0.18, "optB88-vdW": 0.17, "RPBE": 0.14}}, "top_above_the_free_molecule_eV": {"covered": {"r²SCAN+rVV10": 0.32, "optB88-vdW": -0.18, "RPBE": 3.64, "signs": "differ"}, "clean": {"rev-vdW-DF2": -2.43, "r²SCAN+rVV10": -2.52, "optB88-vdW": -2.61, "RPBE": 0.38}}, "rise_of_the_top_from_the_clean_face_eV": {"r²SCAN+rVV10": 2.83, "optB88-vdW": 2.43, "RPBE": 3.26, "signs": "agree"}, "rates": {"about": "By transition-state theory, at kT/h over the highest in free energy of the top and the two sides, with no tunnelling, diffusion or count of equivalent paths. Where two fragments meet, a constant is per site, and is to be multiplied by both coverages. The adsorbate's atoms vibrate harmonically on a rigid slab, with imaginary modes and those under 50 cm⁻¹ raised to that, which understates the entropy of what is loosely bound. They leave out the layer's own vibrations and the entropy of its arrangements. The products apart have no energy here, so no rise to them is counted.", "°C": [200, 300, 400], "forward": {"rev-vdW-DF2_zero_point_change_to_the_top_eV": 0.06, "rev-vdW-DF2_prefactor_over_the_top_at_300_°C_per_s": "1.0e+09", "log10_rate_constant_per_s": {"rev-vdW-DF2": [-2.1, -0.3, 1.0], "r²SCAN+rVV10": [-3.9, -1.7, -0.2], "optB88-vdW": [-1.3, 0.4, 1.6], "RPBE": [-24.6, -18.9, -14.8], "range": [23.3, 19.3, 16.4], "range_without_RPBE": [2.6, 2.1, 1.8]}}, "from_the_gas": {"about": "Of an ideal gas that is trapped at every collision, and then either leaves or takes this step, on 15 sites a nm². It assumes a free way to where the path begins, which may be a ready hole in the layer, so the real chance may be orders of magnitude lower.", "collisions_per_site_and_s_at_10_Pa": [4700.0, 4200.0, 3900.0], "log10_chance_per_collision_if_the_way_in_is_free": {"rev-vdW-DF2": [-13.4, -12.9, -12.4], "r²SCAN+rVV10": [-14.5, -13.8, -13.2], "optB88-vdW": [-9.3, -9.4, -9.5], "RPBE": [-49.9, -43.0, -38.1], "range": [40.6, 33.6, 28.6], "range_without_RPBE": [5.2, 4.4, 3.7]}}}, "in_rev-vdW-DF2": {"apart": {"Sc(Me-amd)3*": "it lies clear of the slab"}, "along_the_path": {"before": {"eV_against_the_top_on_the_structures_mesh": -0.62, "parting_Sc1–N42_Å": 2.36, "bonded": "Sc to 3 Al and 1 Sc; N to 1 Sc (×2); N to 1 Al"}, "top": {"eV_against_the_top_on_the_structures_mesh": 0.0, "parting_Sc1–N42_Å": 3.6, "bonded": "Sc to 3 Al and 1 Sc; N to 1 Sc (×2); N to 2 Al"}, "after": {"eV_against_the_top_on_the_structures_mesh": -0.64, "parting_Sc1–N42_Å": 4.62, "bonded": "Sc to 3 Al and 1 Sc; N to 1 Sc (×2); N to 1 Al"}}, "at_the_top": {"bonds_to_the_slab_Å": {"Sc1–Al(s)": [2.88, 2.94, 3.14], "Sc1–Sc(s)": [3.52], "N21–Sc(s)": [2.42], "N36–Sc(s)": [2.22], "N42–Al(s)": [2.29, 2.44]}, "own_bonds_Å": {"Sc1–N6": 2.25, "C2–N6": 1.44, "Sc1–C7": 2.61, "N6–C7": 1.34, "C7–C8": 1.51, "Sc1–N12": 2.19, "C7–N12": 1.33, "N12–C13": 1.44, "Sc1–N21": 2.26, "C17–N21": 1.47, "Sc1–C22": 2.62, "N21–C22": 1.37, "C22–C23": 1.5, "Sc1–N27": 2.19, "C22–N27": 1.31, "N27–C28": 1.44, "C32–N36": 1.46, "N36–C37": 1.32, "C37–C38": 1.51, "C37–N42": 1.36, "N42–C43": 1.47}, "bader_charge_e": -0.69, "bader_charges_e": {"Sc1": 1.71, "C2": 0.37, "N6": -1.18, "C7": 0.98, "C8": -0.0, "N12": -1.2, "C13": 0.36, "C17": 0.32, "N21": -1.21, "C22": 0.97, "C23": -0.01, "N27": -1.23, "C28": 0.34, "C32": 0.32, "N36": -1.21, "C37": 1.0, "C38": 0.01, "N42": -1.34, "C43": 0.3}, "work_function_eV": {"the_layer_alone": 3.23, "with_it": 2.21}, "wavenumbers_cm-1": "88i 46 51 54 59 70 74 82 85 89 94 101 109 117 127 133 141 160 164 171 178 183 188 199 217 222 230 232 245 251 260 262 270 281 306 317 321 347 351 363 368 452 505 525 540 541 549 552 571 578 601 781 789 790 943 948 948 988 999 1001 1021 1033 1055 1072 1079 1081 1084 1087 1100 1102 1109 1112 1125 1133 1135 1143 1157 1190 1317 1324 1331 1335 1337 1365 1374 1378 1385 1393 1397 1407 1411 1416 1417 1422 1423 1424 1426 1429 1431 1433 1436 1440 1442 1444 1448 1452 1458 1463 1506 1516 1552 2842 2858 2861 2867 2880 2882 2885 2913 2923 2932 2936 2940 2942 2946 2963 2964 2966 2985 2990 2998 3006 3008 3012 3020 3038 3046 3071", "to_the_nearest_spectators_Å": ["H29–H(l) 2.00", "H25–H(l) 2.11", "H14–H(l) 2.19"], "structure_Å": "Sc1 0.00 0.00 2.14; C2 -1.54 0.79 5.16; H3 -1.68 1.74 5.72; H4 -2.50 0.55 4.68; H5 -1.35 -0.01 5.91; N6 -0.52 0.89 4.14; C7 0.77 0.88 4.47; C8 1.27 0.97 5.89; H9 1.63 -0.01 6.24; H10 2.13 1.66 5.95; H11 0.50 1.32 6.59; N12 1.60 0.74 3.44; C13 3.03 0.70 3.63; H14 3.36 -0.16 4.23; H15 3.52 0.64 2.64; H16 3.41 1.61 4.13; C17 2.05 -2.42 2.89; H18 2.34 -3.48 2.80; H19 2.84 -1.83 2.42; H20 2.01 -2.16 3.97; N21 0.79 -2.11 2.21; C22 -0.37 -2.49 2.85; C23 -0.51 -3.75 3.65; H24 -0.88 -3.54 4.67; H25 -1.26 -4.38 3.15; H26 0.43 -4.31 3.72; N27 -1.34 -1.63 2.71; C28 -2.68 -1.89 3.16; H29 -3.28 -0.99 3.00; H30 -2.72 -2.17 4.24; H31 -3.14 -2.71 2.57; C32 3.07 3.90 2.61; H33 3.01 3.61 3.68; H34 3.33 4.98 2.56; H35 3.91 3.34 2.16; N36 1.85 3.60 1.87; C37 0.69 3.82 2.46; C38 0.63 4.45 3.84; H39 1.48 5.12 4.00; H40 0.64 3.69 4.63; H41 -0.29 5.04 3.96; N42 -0.46 3.55 1.79; C43 -1.69 3.64 2.58; H44 -2.03 4.69 2.72; H45 -1.57 3.15 3.57; H46 -2.49 3.11 2.04; Sc(s) 0.76 -2.54 -0.17; Al(s) 1.39 0.27 -0.37; Al(s) -1.41 -0.70 -0.34; Al(s) -0.81 2.16 0.00; Sc(s) 1.98 3.07 -0.28; Al(s) -0.39 4.97 -0.19; H(l) -5.24 -1.30 3.24; H(l) -1.05 -6.44 3.54; H(l) 4.89 -1.49 3.40"}}, "notes": ["Sc(Me-amd)3* is bound differently on the clean face (Sc to 3 Al and 1 Sc; N to 1 Sc (×2); N to 1 Al), so the two faces' values are of unlike states.", "In RPBE the reactant lies above the free molecule at this structure, so barriers and rates from that state mean little there."], "doubts": ["The barrier to getting through the layer from the gas has no estimate here, and may be what limits this step."], "run_times": ["a search for a fragment's layers with the learned potential PET-MAD (247 atoms): 7,625 s on 16 vCPUs (AMD EPYC).", "anneals by molecular dynamics, and relaxations with a learned potential, and not DFT (172 atoms): 114 s on one shared H100.", "relaxations with a learned potential, and not DFT (172 atoms): 2 s on one shared H100.", "rev-vdW-DF2 relaxation of a slab in our DFT code, 5 runs (172 atoms): 374 to 938 s each on 16 vCPUs (AMD EPYC, Intel Xeon).", "rev-vdW-DF2 single point on a slab in our DFT code, with a search for lower electronic states, 3 runs (172 to 218 atoms): 72 to 251 s each on 16 vCPUs (AMD EPYC, Intel Xeon).", "a search for a fragment's poses with the learned potential PET-MAD (158 atoms): 4,463 s on 16 vCPUs (AMD EPYC).", "a search for a step's saddles with the learned potential PET-MAD, 2 runs (158 to 218 atoms): 4,762 to 8,762 s each on 16 vCPUs (AMD EPYC, Intel Xeon).", "a search for a fragment's poses among spectators with the learned potential PET-MAD (218 atoms): 4,257 s on 16 vCPUs (Intel Xeon).", "rev-vdW-DF2 search for a saddle and its ends in our DFT code, with the learned potential PET-MAD choosing the steps (218 atoms): 2,342 s on 16 vCPUs (AMD EPYC).", "r²SCAN+rVV10 single point on a slab in our DFT code, with a search for lower electronic states, 2 runs (172 to 218 atoms): 171 to 201 s each on 16 vCPUs (AMD EPYC).", "optB88-vdW single point on a slab in our DFT code, with a search for lower electronic states, 2 runs (172 to 218 atoms): 78 to 218 s each on 16 vCPUs (AMD EPYC, Intel Xeon).", "RPBE single point on a slab in our DFT code, with a search for lower electronic states, 2 runs (172 to 218 atoms): 55 to 133 s each on 16 vCPUs (AMD EPYC, Intel Xeon).", "rev-vdW-DF2 force constants of an adsorbate by finite differences in our DFT code, 8 runs (218 atoms): 927 to 2,857 s each on 16 vCPUs (AMD EPYC, Intel Xeon)."]}